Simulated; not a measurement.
{"formula": "Tm3Rh3Ga8", "space_group": "Immm", "property": "electric field gradients and quadrupole couplings", "method": {"name": "r²SCAN", "program": "our DFT code", "known_error": "In our tests on 74 crystals, 83 quadrupole couplings of various elements lay typically 10% from the measured ones, and within 25% four times in five, though small ones can be far off."}, "notes": ["The gradients are for atoms at rest. Vzz is the tensor's principal value of largest size. A coupling is the size of eQVzz/h, for the isotope's tabulated quadrupole moment Q (Stone, IAEA, INDC(NDS)-0833, 2021). A site's number counts its element's sites in the structure's order.", "In our tests on five metals of lanthanides with 4f in the core, each relaxed in both codes, our DFT code's and VASP's gradients at atoms other than the lanthanide and Pt differed by up to a quarter, and small ones and their asymmetries by more.", "Any hyperfine field from the 4f moments of Tm is left out.", "The remaining notes are on the crystal's structure and ground state.", "Tm is calculated as trivalent, with its 4f electrons held in the core, so their moment and levels are left out. Its PAW file is pslibrary's, regenerated with an added f projector that was set by agreement with VASP."], "caution": "Some of these results are doubtful; see the notes after them.", "values": {"sites": {"Tm1": {"Vzz_1e21_V_per_m2": null}, "Tm2": {"Vzz_1e21_V_per_m2": null}, "Rh1": {"Vzz_1e21_V_per_m2": -5.0, "asymmetry": 0.33}, "Rh2": {"Vzz_1e21_V_per_m2": -1.98, "asymmetry": 0.28}, "Ga1": {"Vzz_1e21_V_per_m2": -3.08, "asymmetry": 0.72, "Vzz_axis": "along a", "isotope": "69Ga", "quadrupole_coupling_size_MHz": 12.7, "highest_NQR_line_MHz": 6.89}, "Ga2": {"Vzz_1e21_V_per_m2": -5.92, "asymmetry": 0.44, "Vzz_axis": "towards a neighbouring Rh", "isotope": "69Ga", "quadrupole_coupling_size_MHz": 24.5, "highest_NQR_line_MHz": 12.6}}}, "structure": {"cell": {"a": 4.13, "b": 9.67, "c": 12.21}, "sites": [["Tm", "2a", 0, 0, 0], ["Tm", "4i", 0, 0, 0.3322], ["Rh", "2d", 0.5, 0, 0.5], ["Rh", "4h", 0, 0.2234, 0.5], ["Ga", "8l", 0, 0.2828, 0.1231], ["Ga", "8l", 0, 0.3704, 0.329]], "relaxed_in": "r²SCAN", "starting_structure": "a calculated one from the Materials Project"}, "ground_state": {"method": "r²SCAN", "program": "our DFT code", "energy_above_hull_meV_per_atom": 39, "magnetic_order_without_4f_moments": "none"}, "notes_on_the_results": {"notes": ["In 10²¹ V/m², Vzz comes out as −5.55 (asymmetry 0.30) at Tm1 and +7.81 (asymmetry 0.96) at Tm2. That isn't given as a value, since the 4f electrons are frozen as a round shell, which leaves out their own gradient.", "By Löwdin's projections, Ga1's p orbital along the axis of Vzz holds 0.78 electrons, and the two across it 0.75 each on average; Ga2's p orbital along the axis of Vzz holds 0.82 electrons, and the two across it 0.73 each on average. These counts move charge from anions to cations, so they compare only between sites with like neighbours, and to about 0.03 electron. In our tests an imbalance of under 0.2 electron followed the gradient poorly.", "At Rh1 and Rh2, a coarser mesh of k-points may change the gradient by up to a quarter, or by 0.04 × 10²¹ V/m² where it is small.", "Where the asymmetry is near 1, Vzz's sign and axis say little."]}, "run_times": {"this_property": ["Our DFT code, r²SCAN single point with electric field gradients, 2 runs (14 atoms): 17 s (375 k-points) and 26 s (768 k-points) on 16 vCPUs (AMD EPYC).", "Our DFT code, r²SCAN single point (14 atoms, 375 k-points): 19 s on 16 vCPUs (AMD EPYC).", "Together these used 17 vCPU-minutes."]}}